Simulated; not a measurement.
{"formula": "Tl3Cu2MgF9", "space_group": "P4/mmm", "property": "magnetic ground state among collinear orders", "method": {"name": "r²SCAN", "program": "dft", "known_error": "On oxides and halides that come out as metals without a U in our tests, it told rightly whether a magnet has a net moment or is an antiferromagnet in 25 of 44, and gave moments to 32 of 38 that have no magnetic order. Its competing phases and elements may have used any of our builds. Put on one zero, their energies agreed within 0.13 meV per atom in nine of ten, but about one magnetic run in fifty ended in another state."}, "notes": ["The moments are spins alone, and a site's is that within a sphere whose radius is about 0.4 of its atom's shortest bond.", "A label such as F1 counts that element's sites, in the structure's order.", "The values with spin–orbit coupling rest on a further run, with no atom moved and the spins started along c. All the others leave it out.", "Without a U, r²SCAN can turn an insulating oxide or halide with moments into a metal.", "r²SCAN can give a metal moments that are too large, or that the real one lacks, and can choose the wrong order."], "caution": "Some of these results are doubtful; see the notes after them.", "values": {"magnetic_order": "ferromagnetic", "kind_of_order_is_decided_in_this_method": false, "net_moment_μB_per_formula_unit": 2.0, "magnetisation_T": 0.11, "site_moments_μB": {"Cu": 0.77, "F1": 0.09, "F4": 0.08}, "spin_polarisation_at_fermi_level_percent": -100, "whole_band_gap_of_the_insulating_spin_eV": 4.5, "with_spin_orbit": {"sizes_of_spin_moments_μB": {"Cu": 0.77}, "net_spin_moment_μB_per_formula_unit": 1.99}, "without_it_on_the_same_k_points": {"sizes_of_spin_moments_μB": {"Cu": 0.77}, "net_spin_moment_μB_per_formula_unit": 2.0}, "list_of_orders": [{"order": "parallel spins", "energy_meV_per_magnetic_atom": 0}, {"order": "spins opposed in none of the Cu–Cu pairs at 4.07 Å, none at 4.11 Å and all at 8.23 Å", "energy_meV_per_magnetic_atom": 0.0}, {"order": "spins opposed in 1/4 of the Cu–Cu pairs at 4.07 Å, none at 4.11 Å and none at 8.23 Å", "energy_meV_per_magnetic_atom": 21}, {"order": "spins opposed in half of the Cu–Cu pairs at 4.07 Å, none at 4.11 Å and none at 8.23 Å", "energy_meV_per_magnetic_atom": 38}, {"order": "spins opposed in all of the Cu–Cu pairs at 4.07 Å, all at 4.11 Å and none at 8.23 Å", "energy_meV_per_magnetic_atom": 142}]}, "structure": {"cell": {"a": 4.074, "c": 12.335}, "sites": [["Tl", "1a", 0, 0, 0], ["Tl", "2g", 0, 0, 0.3323], ["Cu", "2h", 0.5, 0.5, 0.1664], ["Mg", "1d", 0.5, 0.5, 0.5], ["F", "1c", 0.5, 0.5, 0], ["F", "2e", 0, 0.5, 0.5], ["F", "2h", 0.5, 0.5, 0.3349], ["F", "4i", 0, 0.5, 0.1659]], "relaxed_in": "r²SCAN", "starting_structure": "a calculated one, made by putting other elements into a structure from the Materials Project or the Crystallography Open Database and relaxing it with the learned potential PET-OMat"}, "ground_state": {"method": "r²SCAN", "program": "dft", "energy_above_hull_meV_per_atom": 30}, "notes_on_the_results": {"notes": ["By their coarse meshes of k-points, the list's energies can be several meV off.", "The polarisation is averaged over about 0.1 eV, and is negative since it favours the minority spin.", "The magnetic order is undecided, since the lowest states are too close to rank with confidence. One of them has opposed spins and no net moment, and the values are for another. The pairs that F bridges at over 140° are Cu–F–Cu at 4.07 Å (180°) and 4.11 Å (180°).", "This is the lowest state found from 14 collinear starts. The list's distances and energies, per Cu, are from rougher runs with fewer k-points, on the structure relaxed from parallel spins. With the full k-points, and relaxed only where that promised a gain, the best other state lies within 0.1 meV per Cu of it. The list leaves out further states, from +38 up.", "The Cu ions lie on a symmetry axis and, by a rough count from the net moment, may have their d level partly filled, and no run started from a Jahn–Teller distortion that alternates from ion to ion. So r²SCAN could have missed a gap that needs such a distortion, or an order of the orbitals or charges.", "The ground state's Fermi level lies about 1.1 eV below a gap of about 2.7 eV, with 2 holes between them for every 15 atoms. It is a half-metal, with its gap in the majority spin."]}}